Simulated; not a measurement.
{"formula": "Sn(PO4)F", "space_group": "Pnma", "property": "Seebeck coefficient against doping and temperature", "of": {"carriers": "holes"}, "method": {"name": "Boltzmann equation at a constant relaxation time, on r²SCAN's bands with spin–orbit coupling", "program": "The DFT code and BoltzTraP2 26.3.1", "known_error": "In our only tests with gaps over 1 eV in r²SCAN, on three oxides and TiCoSb, whose gaps reach 2.2 eV, it fell short of all 14 measured coefficients, typically by a third."}, "notes": ["BoltzTraP2 interpolated the bands from 100 k-points that symmetry leaves distinct, and misses further points near the edges by about 1 meV.", "Each mass is that of one parabolic band with as many holes and the same conductivity or Seebeck coefficient.", "The values without an axis are for grains of all orientations side by side.", "While one sign of carrier conducts, the coefficient depends on how the relaxation time changes with energy, and not on its length. The second set of values has scattering in proportion to the density of states, which in doped crystals missed measurements by more, nearly always falling short, and sometimes had the wrong sign.", "Doping only moves the Fermi level in the static crystal's bands, which is crude at 10²¹ per cm³. Phonon drag and polarons are left out, and whether the crystal can be so doped or so heated isn't calculated.", "The remaining notes are on the crystal's structure and ground state.", "The gap in r²SCAN is typically 20 to 30% too narrow, by our tests."], "caution": "Some of these results are doubtful; see the notes after them.", "structure": {"cell": {"a": 7.731, "b": 6.4, "c": 7.254}, "sites": [["Sn", "4c", 0.1264, 0.25, 0.248], ["P", "4c", 0.3732, 0.25, 0.6285], ["O", "4c", 0.0399, 0.25, 0.9872], ["O", "4c", 0.2111, 0.25, 0.5077], ["O", "8d", 0.1284, 0.5607, 0.2575], ["F", "4c", 0.3775, 0.25, 0.1536]], "relaxed_in": "r²SCAN", "starting_structure": "a calculated one from the Materials Project"}, "values": {"net_doping_per_cm3": [1e+18, 1e+19, 1e+20, 1e+21], "seebeck_coefficient_microvolt_per_K": {"300 K": [760, 562, 363, 164], "600 K": [798, 600, 401, 199], "900 K": [822, 624, 425, 225]}, "seebeck_coefficient_with_scattering_by_density_of_states_microvolt_per_K": {"300 K": [747, 549, 353, 169], "600 K": [795, 597, 398, 196], "900 K": [813, 615, 416, 214]}, "seebeck_coefficient_by_axis_microvolt_per_K": {"a": {"300 K": [719, 521, 322, 124], "600 K": [806, 607, 410, 221], "900 K": [870, 672, 474, 282]}, "b": {"300 K": [766, 568, 369, 169], "600 K": [797, 598, 399, 196], "900 K": [814, 616, 417, 215]}, "c": {"300 K": [726, 528, 330, 139], "600 K": [808, 610, 412, 221], "900 K": [871, 673, 475, 282]}}, "conductivity_over_relaxation_time_1e18_per_ohm_m_s": {"300 K": [0.0059, 0.059, 0.59, 5.6], "600 K": [0.0047, 0.047, 0.47, 4.4], "900 K": [0.0036, 0.036, 0.36, 3.3]}, "conductivity_over_relaxation_time_by_axis_1e18_per_ohm_m_s": {"a": {"300 K": [0.001, 0.01, 0.099, 0.79], "600 K": [0.00068, 0.0068, 0.067, 0.61], "900 K": [0.00059, 0.0059, 0.059, 0.57]}, "b": {"300 K": [0.015, 0.15, 1.5, 15], "600 K": [0.012, 0.12, 1.2, 12], "900 K": [0.0092, 0.092, 0.91, 8.5]}, "c": {"300 K": [0.0016, 0.016, 0.15, 1.3], "600 K": [0.0011, 0.011, 0.11, 1.0], "900 K": [0.00097, 0.0097, 0.097, 0.94]}}, "fermi_level_below_the_valence_band_top_eV": {"300 K": [-0.17, -0.11, -0.05, 0.02], "600 K": [-0.39, -0.27, -0.15, -0.02], "900 K": [-0.62, -0.45, -0.27, -0.08]}, "conductivity_mass_in_electron_masses": {"300 K": [4.8, 4.8, 4.8, 5.0], "600 K": [6.0, 6.0, 6.0, 6.3], "900 K": [7.9, 7.9, 7.9, 8.4]}, "seebeck_mass_in_electron_masses": {"300 K": [7.9, 7.9, 7.8, 7.0], "600 K": [5.3, 5.3, 5.2, 4.8], "900 K": [4.3, 4.3, 4.2, 4.0]}, "highest_power_factor_over_relaxation_time_1e10_W_per_m_K2_s": {"300 K": 15, "600 K": 18, "900 K": 17}, "doping_at_that_power_factor_per_cm3": {"300 K": 8e+20, "600 K": 1e+21, "900 K": 1e+21}, "seebeck_coefficient_at_that_power_factor_microvolt_per_K": {"300 K": 185, "600 K": 199, "900 K": 225}, "gap_of_these_bands_eV": 3.79}, "ground_state": {"method": "r²SCAN", "program": "dft", "energy_above_hull_meV_per_atom": 0, "magnetic_order": "none"}, "notes_on_the_results": {"notes": ["The bands have a gap of 3.79 eV, against a gap of 3.78 eV without spin–orbit coupling.", "Within 0.3 eV of their top, the valence bands have maxima at the zone-boundary point k = (0, 0, 0.5) (one valley, shared by 2 bands), at Γ (one valley, 0.14 eV lower), at a point near k = (0, 0.32, 0.27) (4 valleys, 0.22 eV lower), at the zone-boundary point k = (0.5, 0, 0.5) (one valley, 0.25 eV lower) and further off at other points. Here k is in the reciprocal axes of the conventional cell. Valleys with a barrier of under 15 meV between them count as one.", "The highest power factor is sought among the dopings of 10¹⁷ to 10²¹ per cm³ that give the coefficient the carriers' own sign, and leave the Fermi level within 0.5 eV of the gap. At 600 and 900 K it is still rising at one of those limits."]}, "run_times": {"this_property": ["r²SCAN+SOC single point with band energies, 3 runs (28 atoms, 36 k-points): from 20 s (bands at 30 k-points) to 75 s (bands at 26 k-points) on 16 vCPUs, summing to 2.3 min.", "BoltzTraP2, band interpolation and Boltzmann transport (28 atoms, 14 bands, 100 irreducible k-points): 4 s on 4 vCPUs (AMD EPYC).", "BoltzTraP2, band interpolation and search for valleys (28 atoms, 14 bands, 100 irreducible k-points): 2 s on 4 vCPUs (AMD EPYC).", "Together these used 38 vCPU-minutes."]}}